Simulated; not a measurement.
{"formula": "Ni2CoSe4", "space_group": "C2/m", "property": "orbital make-up of the electronic states", "method": {"name": "r²SCAN, with Löwdin's projections of the states", "program": "our DFT code", "known_error": "In our tests on 61 crystals, our DFT code and VASP agreed within 0.05 eV on a centre and 1 point on a share nine times in ten, but another choice of orbitals often changes a share by 10 to 60% of itself, and typically moves a centre by 0.1 eV, or by 0.3 for an early metal's d and 0.7 for a metal's p."}, "notes": ["Our DFT code projects the states on free atoms' orbitals, made orthogonal by Löwdin's method, and our own script averages over energy, so counts and shares are approximate.", "A shell's centre is the mean energy of the middle 80% of its filled states, over all its element's atoms, and its marks are the means around their 10% and 90% points. Its count includes its share of the bonds, so a formally empty shell has one too.", "Energies are from the Fermi level, and states are counted down to −12 eV, or −17 for Se 4p. A shell may have gaps between its marks, so its centre is a mean and needn't be a level. Weight in a distant band can pull a mark far out, and the centre too.", "Densities of states are of both spins, and are converged to about 5%, except beside narrow peaks and in dips. Those at the Fermi level are averaged over about 0.1 eV, so beside a steep edge they take in its tail.", "The rest of the states lies in shells that aren't named, such as most elements' outer s, or in no orbital, as between the atoms. Most metals' empty p shells aren't projected on, so their neighbours' counts and shares take in part of that weight.", "These states are calculated without spin–orbit coupling, which would split Se 4p.", "The remaining notes are on the crystal's structure and ground state.", "Without a U, r²SCAN can turn an insulating sulfide or selenide with moments into a metal, as r²SCAN did GaV₄S₈ in our tests, though most such metals had no gap in HSE06 either.", "r²SCAN can give a metal moments that are too large, or that the real one lacks, and can choose the wrong order."], "caution": "The crystal's structure or ground state is in some doubt; see the notes after the results.", "values": {"filled_shells": {"Ni 3d": {"electrons_per_atom": 8.6, "centre_eV": -2.62, "lower_mark_eV": -4.5, "upper_mark_eV": -1.3}, "Co 3d": {"electrons_per_atom": 7.8, "centre_eV": -2.02, "lower_mark_eV": -4.3, "upper_mark_eV": -0.7}, "Se 4p": {"electrons_per_atom": 4.5, "centre_eV": -4.08, "lower_mark_eV": -6.5, "upper_mark_eV": -1.1}}, "states_at_the_fermi_level_per_eV_per_atom": 0.37, "mean_states_per_eV_per_atom_in_ranges_from_the_fermi_level": {"−1.5 to 0 eV": 0.76, "−0.3 to 0 eV": 0.4, "0 to 0.3 eV": 0.46, "0 to 1.5 eV": 0.62}, "shares_at_the_fermi_level_percent": {"Se 4p": 48, "Ni 3d": 25, "Co 3d": 21, "the rest": 6}, "states_at_the_fermi_level_per_eV_per_atom_of_its_element": {"Ni 3d": 0.32, "Co 3d": 0.55, "Se 4p": 0.32}}, "structure": {"cell": {"a": 11.957, "b": 3.628, "c": 6.164, "beta": 119.15}, "sites": [["Ni", "4i", 0.2649, 0, 0.285], ["Co", "2a", 0, 0, 0], ["Se", "4i", 0.117, 0, 0.4489], ["Se", "4i", 0.3681, 0, 0.0246]], "relaxed_in": "r²SCAN", "starting_structure": "a calculated one from the Materials Cloud three-dimensional crystals database, as copied in the data set Massive Atomic Diversity"}, "ground_state": {"method": "r²SCAN", "program": "our DFT code", "energy_above_hull_meV_per_atom": 69, "magnetic_order": "antiferromagnetic"}, "notes_on_the_results": {"notes": ["Within 1.5 eV of the Fermi level the density of states, per eV and atom and averaged over about 0.1 eV, is highest (1.15) at −1.25 eV. Within 1.5 eV of the Fermi level it is lowest (0.36) at −0.10 eV.", "The remaining notes are on the crystal's structure and ground state.", "The crystal lies 69 meV per atom above another structure of this formula, one built by analogy with a form of Ni₂CoS₄, in space group Imma.", "In its magnetic order, a distortion strains the crystal by up to 0.4%, which is averaged out in the structure that is given."]}, "run_times": {"this_property": ["Our DFT code, r²SCAN single point with density of states (14 atoms, 245 k-points, 1,560-point k-mesh for the density of states, spin-polarised): 2.7 min on 16 vCPUs (AMD EPYC)."]}}